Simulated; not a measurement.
{"material": "amorphous SiO₂/largely crystalline HfO₂ with an oxide layer of 50% Ca and 50% U", "family": "dipole layers between amorphous silica and largely crystalline hafnia", "design": {"dopant": "U", "codopant": "Ca", "share": 50}, "added_cations_1e14_per_cm2": {"Ca": 3.63, "U": 3.63}, "method": "Learned potentials made this structure. NEP89 quenched the two films, and PET-MAD relaxed them, and then, with every mass set to 25 u, melted the middle of the stack at 5000 K, held it at 3200 K for 4.5 ps, cooled it to 1400 K in 9 ps and then to 100 K, and relaxed it. r²SCAN at 500 eV (PAW, Γ point, dipole correction) then relaxed it for up to 12 steps, towards 0.12 eV/Å. Atoms tagged 0 stayed where the potentials put them, and those tagged 2 moved as one body. The undoped stacks' and crystalline oxides' values were calculated beforehand in the DFT code, with the same PAW files. A threshold shift is the vacuum step of a blank, which is the same stack with a layer of HfO₂, less this stack's.", "check_against_measurements": "This method missed its check: for six elements, differences between mean shifts were 0.32 V off, where 0.25 was allowed and predicting no change gives 0.44. That supports a large change's direction, and not its size. The other quantities are unchecked. No measured shift was compared for Ca. No measured shift was compared for U.", "limits": "There is no silicon channel, gate metal or fixed charge, and the layer was put at the interface by hand. The potentials have no explicit long-range electrostatics. PET-MAD's energies favour large dipoles more than r²SCAN's do, so it probably exaggerates differences between layers. The slab's free faces can set its gap. The melt's height is fixed by an assumed volume for each oxide, which the added thickness mostly repeats.", "note": "This is one small glass. Its step scatters from glass to glass by 0.6 to 1.2 V, depending on the layer, so only the mean of many is a prediction. A state's shares are as the DFT code divides it among the atoms, and another division would give other shares.", "zero_of_the_shifts": "The blank only adds HfO₂ to HfO₂, which should shift nothing, yet its vacuum step lies 0.26 ± 0.05 V from that of the stack with no layer, for an unknown cause. So the zero of these shifts is unsure by about that much, and those from the blank were mostly more negative than the measured ones.", "threshold_shift_of_all_cells_V": {"mean": -0.321, "standard_error": 0.074, "cells": 124, "mean_from_the_stack_with_no_layer": -0.041}, "r2SCAN": {"vacuum_step_hafnia_less_silica_eV": -2.014, "slab_gap_eV": 0.994, "highest_filled_state_shares": {"Si": 0.04, "O": 0.94, "Hf": 0.0, "Ca": 0.02, "U": 0.0}, "lowest_empty_state_shares": {"Si": 0.0, "O": 0.15, "Hf": 0.01, "Ca": 0.0, "U": 0.84}, "threshold_shift_V": 0.641, "largest_force_left_eV_per_angstrom": 0.066, "dopants": {"Ca": {"effective_coordination_number": 5.02, "oxygen_bond_angstrom": 2.352, "share_of_its_oxygens_on_Si": 0.58, "share_of_its_oxygens_on_Hf": 0.47}, "U": {"effective_coordination_number": 4.62, "oxygen_bond_angstrom": 2.042, "share_of_its_oxygens_on_Si": 0.14, "share_of_its_oxygens_on_Hf": 0.62}}, "Si_O_Si_bridges": 41, "oxygens_on_one_Si": 14, "O_O_bonds": 0}, "structure_from_the_learned_potentials": {"cell_angstrom": [10.5, 10.5, 30.0], "elements": "Si Si Si O Si O Si O O O O Si Si Si Si O O Si O Si Si O O Si O Si O O Si O O Si O Si O Si Si O Si Si Si O O O O O O O O Si O O O O Si O O O O O O O O O O O O O O O O O O Hf Hf O O O O O O O O O Hf O O O O O O O O Hf O O O Hf O Hf O O Hf O Hf Hf Hf O O O Hf O O Hf Hf O O Hf O O Hf Hf O O O Hf Hf O O Hf Hf O Hf O O O O Hf Hf O O Hf O O O O O O O O O O O O O Ca Ca O U U U O O Ca O Ca O U", "tags": "101111000111011101011101101001101000010001110000010101001001000001010111211112112111222122212111221211221122222222112222112121111211212112121221111111111111111111111111", "positions_angstrom": [[3.232, 7.379, 11.308], [4.583, 10.281, 6.415], [5.653, 5.934, 11.247], [8.692, 2.373, 12.71], [8.559, 1.542, 14.146], [8.331, 3.751, 10.391], [7.96, 3.932, 8.8], [3.571, 0.845, 5.657], [2.392, 4.998, 7.919], [1.73, 10.161, 12.027], [5.898, 6.908, 9.968], [4.46, 0.094, 17.096], [2.43, 1.911, 6.174], [3.276, 10.285, 11.498], [5.04, 2.972, 10.798], [3.122, 0.79, 10.215], [4.439, 0.126, 8.018], [10.16, 6.507, 14.574], [9.932, 1.533, 7.673], [8.25, 6.763, 12.218], [8.068, 2.33, 11.174], [4.365, 6.491, 12.133], [4.771, 2.489, 9.195], [0.801, 8.864, 11.828], [5.315, 4.536, 10.568], [3.667, 1.329, 8.819], [3.082, 6.414, 10.021], [2.744, 3.464, 5.746], [8.448, 7.494, 6.972], [10.007, 8.956, 12.707], [4.256, 0.122, 12.664], [3.612, 7.319, 6.702], [1.819, 7.541, 12.109], [7.721, 10.218, 6.233], [0.664, 5.128, 6.053], [2.115, 6.365, 8.75], [6.062, 6.389, 8.44], [9.401, 6.125, 13.184], [2.249, 4.91, 6.294], [8.604, 1.15, 8.527], [9.87, 1.815, 6.069], [1.152, 5.948, 14.6], [9.118, 0.966, 18.538], [8.895, 6.922, 10.723], [9.361, 3.34, 5.732], [0.924, 1.578, 5.604], [7.606, 2.42, 8.342], [9.434, 7.773, 8.249], [8.337, 8.736, 5.931], [10.034, 7.417, 9.687], [4.711, 6.505, 7.58], [4.083, 2.965, 12.099], [7.852, 10.403, 7.846], [1.776, 3.337, 15.049], [9.651, 4.77, 6.475], [9.295, 4.494, 8.048], [0.628, 6.269, 9.369], [6.132, 10.405, 5.888], [3.072, 6.178, 5.646], [10.097, 9.045, 17.524], [4.128, 8.732, 6.116], [7.008, 7.414, 7.665], [8.808, 6.131, 6.141], [6.715, 4.896, 8.43], [2.352, 7.602, 7.711], [0.335, 8.697, 10.264], [8.712, 0.802, 5.49], [3.706, 8.832, 10.843], [2.51, 1.845, 7.801], [8.726, 1.15, 10.186], [6.989, 5.732, 12.117], [7.395, 7.384, 18.442], [8.688, 1.712, 24.437], [3.215, 6.982, 20.387], [3.064, 0.036, 20.424], [9.793, 5.258, 20.859], [0.907, 1.984, 17.036], [8.658, 3.463, 22.482], [4.679, 6.99, 18.904], [6.944, 10.419, 18.694], [1.003, 8.698, 24.51], [5.701, 1.061, 16.664], [1.899, 3.372, 18.854], [6.413, 5.239, 17.052], [4.812, 5.2, 22.967], [8.692, 8.704, 24.446], [8.655, 10.451, 22.49], [4.416, 1.642, 20.925], [5.932, 3.453, 22.67], [3.442, 1.704, 24.449], [8.661, 6.962, 22.481], [1.419, 10.432, 18.945], [0.688, 6.956, 22.681], [0.515, 1.795, 19.09], [4.265, 3.166, 15.407], [4.683, 4.971, 20.574], [3.444, 8.695, 24.437], [7.402, 6.953, 24.063], [8.297, 2.383, 15.563], [10.068, 5.208, 22.968], [1.925, 7.033, 18.726], [1.15, 5.114, 17.15], [7.396, 3.458, 24.063], [3.409, 6.934, 22.489], [8.461, 6.924, 20.316], [8.271, 0.2, 20.378], [10.068, 8.703, 22.98], [3.402, 10.457, 22.492], [3.403, 3.444, 22.483], [3.442, 5.191, 24.443], [10.069, 1.706, 22.975], [1.001, 1.706, 24.505], [0.999, 5.206, 24.501], [7.4, 10.455, 24.071], [8.516, 9.287, 14.071], [4.208, 0.033, 18.742], [0.68, 3.456, 22.684], [2.153, 10.451, 24.08], [6.253, 8.701, 24.494], [0.681, 10.453, 22.697], [3.283, 3.263, 20.392], [0.707, 5.16, 19.136], [6.247, 5.204, 24.492], [2.052, 8.363, 16.242], [8.689, 5.212, 24.434], [8.84, 7.649, 16.873], [0.614, 8.585, 19.18], [7.324, 0.516, 13.898], [3.7, 5.072, 17.297], [2.152, 6.948, 24.074], [8.388, 3.422, 20.322], [7.2, 3.114, 18.479], [4.811, 1.705, 22.972], [2.094, 8.655, 20.676], [6.249, 1.711, 24.496], [7.277, 1.784, 20.756], [4.573, 8.753, 20.787], [4.82, 8.699, 22.97], [7.51, 1.562, 17.361], [5.927, 10.454, 22.686], [4.96, 9.024, 17.027], [2.152, 3.452, 24.071], [5.934, 6.95, 22.672], [4.41, 3.124, 18.621], [9.844, 6.786, 18.808], [3.158, 0.666, 16.349], [1.927, 1.701, 20.654], [9.986, 8.069, 15.059], [7.562, 8.06, 12.868], [7.711, 8.892, 15.905], [9.779, 0.54, 14.501], [3.785, 6.2, 14.958], [7.319, 5.201, 20.134], [9.843, 3.598, 18.869], [7.219, 8.708, 20.569], [0.882, 10.341, 16.018], [3.003, 4.615, 13.492], [9.243, 5.892, 15.829], [5.627, 4.846, 18.619], [2.686, 6.614, 16.429], [2.832, 2.966, 16.646], [9.776, 8.728, 20.694], [9.81, 1.685, 20.84], [10.173, 3.827, 16.04], [6.437, 2.19, 11.324], [5.232, 1.61, 13.701], [2.143, 5.232, 20.582], [5.846, 8.748, 18.947]]}, "structure_after_r2SCAN": {"cell_angstrom": [10.5, 10.5, 30.0], "elements": "Si Si Si O Si O Si O O O O Si Si Si Si O O Si O Si Si O O Si O Si O O Si O O Si O Si O Si Si O Si Si Si O O O O O O O O Si O O O O Si O O O O O O O O O O O O O O O O O O Hf Hf O O O O O O O O O Hf O O O O O O O O Hf O O O Hf O Hf O O Hf O Hf Hf Hf O O O Hf O O Hf Hf O O Hf O O Hf Hf O O O Hf Hf O O Hf Hf O Hf O O O O Hf Hf O O Hf O O O O O O O O O O O O O Ca Ca O U U U O O Ca O Ca O U", "tags": "101111000111011101011101101001101000010001110000010101001001000001010111211112112111222122212111221211221122222222112222112121111211212112121221111111111111111111111111", "positions_angstrom": [[3.277, 7.405, 11.273], [4.583, 10.281, 6.415], [5.686, 5.924, 11.24], [8.79, 2.339, 12.619], [8.672, 1.419, 13.971], [8.355, 3.755, 10.379], [7.96, 3.932, 8.8], [3.571, 0.845, 5.657], [2.392, 4.998, 7.919], [1.713, 10.168, 12.0], [5.928, 6.904, 9.973], [4.635, -0.109, 16.756], [2.43, 1.911, 6.174], [3.266, 10.292, 11.483], [5.066, 2.953, 10.763], [3.113, 0.807, 10.219], [4.439, 0.126, 8.018], [10.361, 6.393, 14.381], [9.932, 1.533, 7.673], [8.314, 6.629, 12.158], [8.106, 2.322, 11.121], [4.417, 6.542, 12.108], [4.771, 2.489, 9.195], [0.828, 8.854, 11.744], [5.26, 4.535, 10.596], [3.667, 1.329, 8.819], [3.093, 6.412, 10.018], [2.744, 3.464, 5.746], [8.448, 7.494, 6.972], [9.994, 8.896, 12.567], [4.213, 0.058, 12.696], [3.612, 7.319, 6.702], [1.863, 7.568, 12.079], [7.721, 10.218, 6.233], [0.664, 5.128, 6.053], [2.115, 6.365, 8.75], [6.062, 6.389, 8.44], [9.547, 5.99, 13.032], [2.249, 4.91, 6.294], [8.604, 1.15, 8.527], [9.87, 1.815, 6.069], [1.403, 5.966, 14.387], [9.327, 0.76, 18.227], [8.902, 6.882, 10.67], [9.361, 3.34, 5.732], [0.924, 1.578, 5.604], [7.606, 2.42, 8.342], [9.434, 7.773, 8.249], [8.337, 8.736, 5.931], [10.053, 7.393, 9.656], [4.711, 6.505, 7.58], [4.09, 2.841, 12.028], [7.852, 10.403, 7.846], [1.788, 3.197, 14.711], [9.651, 4.77, 6.475], [9.295, 4.494, 8.048], [0.635, 6.233, 9.372], [6.132, 10.405, 5.888], [3.072, 6.178, 5.646], [10.28, 8.886, 17.326], [4.128, 8.732, 6.116], [7.008, 7.414, 7.665], [8.808, 6.131, 6.141], [6.715, 4.896, 8.43], [2.352, 7.602, 7.711], [0.39, 8.674, 10.186], [8.712, 0.802, 5.49], [3.709, 8.86, 10.789], [2.51, 1.845, 7.801], [8.746, 1.126, 10.173], [7.033, 5.618, 12.071], [7.568, 6.994, 18.148], [9.008, 1.455, 24.088], [3.522, 6.681, 20.049], [3.33, -0.19, 20.099], [10.097, 5.003, 20.506], [1.055, 1.773, 16.711], [8.977, 3.206, 22.133], [4.895, 6.805, 18.466], [7.141, 10.197, 18.412], [1.323, 8.441, 24.161], [5.879, 0.86, 16.343], [2.188, 3.09, 18.525], [6.641, 4.95, 16.608], [5.132, 4.943, 22.618], [9.011, 8.447, 24.097], [8.975, 10.194, 22.141], [4.708, 1.389, 20.571], [6.252, 3.197, 22.321], [3.762, 1.448, 24.1], [8.98, 6.705, 22.132], [1.693, 10.198, 18.632], [1.007, 6.7, 22.332], [0.773, 1.53, 18.783], [4.296, 3.014, 15.095], [4.937, 4.844, 20.252], [3.763, 8.438, 24.088], [7.721, 6.696, 23.714], [8.38, 2.25, 15.371], [10.388, 4.951, 22.619], [2.182, 6.717, 18.433], [1.459, 4.786, 16.807], [7.716, 3.201, 23.714], [3.728, 6.677, 22.14], [8.729, 6.652, 19.998], [8.542, -0.063, 20.053], [10.388, 8.446, 22.631], [3.722, 10.2, 22.143], [3.723, 3.188, 22.134], [3.761, 4.934, 24.094], [10.388, 1.449, 22.626], [1.321, 1.449, 24.156], [1.318, 4.949, 24.152], [7.719, 10.198, 23.722], [8.574, 9.171, 13.973], [4.472, -0.224, 18.411], [1.0, 3.199, 22.335], [2.472, 10.195, 23.731], [6.572, 8.444, 24.145], [1.001, 10.196, 22.348], [3.601, 3.031, 20.066], [0.992, 4.902, 18.827], [6.567, 4.948, 24.143], [2.183, 8.143, 16.197], [9.008, 4.955, 24.085], [9.067, 7.476, 16.685], [0.922, 8.327, 18.862], [7.44, 0.394, 13.698], [3.971, 4.866, 17.049], [2.471, 6.691, 23.725], [8.66, 3.166, 19.987], [7.463, 2.924, 18.158], [5.131, 1.448, 22.624], [2.423, 8.397, 20.327], [6.569, 1.454, 24.147], [7.564, 1.529, 20.431], [4.918, 8.466, 20.408], [5.139, 8.442, 22.621], [7.682, 1.317, 17.094], [6.247, 10.198, 22.337], [5.092, 8.806, 16.635], [2.472, 3.195, 23.722], [6.253, 6.693, 22.323], [4.78, 2.969, 18.374], [10.104, 6.55, 18.474], [3.315, 0.503, 16.087], [2.216, 1.479, 20.33], [10.124, 7.95, 14.866], [7.616, 7.877, 12.89], [7.877, 8.799, 15.869], [9.878, 0.425, 14.369], [3.992, 5.853, 14.719], [7.595, 4.934, 19.85], [10.116, 3.363, 18.511], [7.529, 8.454, 20.171], [1.083, 10.125, 15.7], [2.968, 4.463, 13.162], [9.516, 5.729, 15.646], [5.93, 4.651, 18.233], [2.964, 6.444, 16.143], [2.872, 2.841, 16.308], [10.095, 8.468, 20.378], [10.099, 1.428, 20.501], [10.208, 3.602, 15.918], [6.474, 2.195, 11.306], [5.364, 1.533, 13.562], [2.408, 4.948, 20.271], [6.084, 8.507, 18.561]]}, "run_times": ["melt and quench of 2 cells with the learned potential PET-MAD, 64 runs (168 atoms): 3,967 to 7,503 s each on 4 vCPUs (AMD EPYC).", "r²SCAN relaxation, 128 runs (168 atoms): 435 to 2,648 s each on 16 vCPUs (AMD EPYC, Intel Xeon).", "HSE06 single point, 4 runs (168 atoms): 721 to 2,052 s each on 16 vCPUs (AMD EPYC, Intel Xeon)."]}